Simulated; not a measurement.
{"property": "adsorption energy", "adsorbate": "MoCl5", "adsorbate_name": "molybdenum pentachloride", "adsorbate_formula": "Cl5Mo", "surface": "bare MgO(100)", "series": ["Adsorption of compounds of Mo on bare MgO(100), changing the ligands", "Adsorption of the compounds MCl5 on bare MgO(100), changing the central atom M", "Adsorption of MoCl5 on bare oxides, changing the oxide"], "definition": "The energy of the slab with one adsorbate, less those of the relaxed clean slab and the free adsorbate, so that a negative one means binding. It has no zero-point, thermal or spin–orbit term.", "method": "Plane-wave PAW DFT, with a dipole correction and Gaussian smearing of 0.01 eV, extrapolated to none. r²SCAN+rVV10 relaxed the slabs at a cutoff of 570 eV with the Γ point. rev-vdW-DF2, RPBE-D3, HSE06-D3 and ωB97M-V are self-consistent single points on those structures, at 510 eV (570 for ωB97M-V). D3 is the dftd3 library's, with zero damping for RPBE and Becke–Johnson damping for HSE06. The free adsorbate is in a box, at Γ. The DFT code's cutoffs are the middle of a smooth edge, and its single points have its search for lower electronic states. Its runs with the adsorbate are spin-polarised, with the total moment held.", "slab": "The slab was cut from the bulk crystal, with 3 planes, of which the lowest is held. Its back is bare and relaxed. Its cell has 48 Mg and 48 O, and one adsorbate on one side, which is 0.71 per nm².", "search": "The learned potential PET-MAD with D3 and another learned potential proposed poses from 208 starts and 48 further moves. DFT took a few steps in 9 trials, and went on to relax 2. The search was for the whole molecule, and didn't look for its reactions, whose products may lie much lower. Starts were put in contact, so a barrier may lie between the gas and a structure here.", "known_errors": "Against 25 measured energies of small molecules on bare MgO, TiO₂ and ZnO, r²SCAN+rVV10 passed our check. It missed them by 0.12 eV on average (20% of their mean), always binding too strongly, and changes between like cases by 0.08 eV (23%). The other methods' errors in the energies were 9% in rev-vdW-DF2, 17% in RPBE-D3, 24% in HSE06-D3 and 19% in ωB97M-V. None of those adsorbates had Cl or Mo, so this case counts as unchecked. In 76 adsorptions of molecules on silicon and, less often, its oxide and nitride, mostly weak ones, the mean differences from our values corrected to CCSD(T) were 8% (0.05 eV) for r²SCAN+rVV10, 10% for rev-vdW-DF2, 12% for ωB97M-V, 15% for RPBE-D3 and 17% for HSE06-D3. In 70 random cases, two searches that were at least as thorough as this one differed by over 0.05 eV in five (by up to 1.2 eV, or about 50%), and in a sixth only one of them found a minimum with the molecule whole. So a lower structure is missed in a few per cent or more. In 25 cases, 1.3 to 2 times the area moved the energy by 0.02 eV on average (1%), and 0.19 at most. In 27 cases on nine crystalline faces, a slab half as thick again moved it by 0.01 eV on average (1%) and 0.08 at most, but on rutile TiO₂(110) the thickness moved it by up to 0.3 eV (12%).", "adsorption_energy_eV": {"r²SCAN+rVV10": -2.87, "rev-vdW-DF2": -2.44, "RPBE-D3": -2.91, "HSE06-D3": -3.27, "ωB97M-V": -2.94}, "agreement": "The 5 functionals agree on the sign. They span 0.83 eV, or 29% of r²SCAN+rVV10's value.", "in_r²SCAN+rVV10": {"geometry": {"about": "A bond here is a distance within 0.4 Å of the sum of two covalent radii, or 0.3 Å with H.", "binding": "Its Mo is bonded to 1 O of the surface; 4 of its Cl are each bonded to 1 Mg of the surface. Within the slab 1 Mg–O bond opened.", "bonds_to_the_surface": {"adsorbate Mo (which had bonds to 5 Cl) to surface O (which had bonds to 5 Mg)": {"ang": [1.86], "bond_index_ICOBI": [1.15]}, "adsorbate Cl (which had bonds to 1 Mo) to surface Mg (which had bonds to 5 O)": {"ang": [2.56, 2.56, 2.56, 2.56], "bond_index_ICOBI": [0.11, 0.11, 0.11, 0.11]}}, "height_of_its_lowest_Mo_over_the_outermost_Mg_and_O_ang": 2.6, "its_most_changed_bonds_free_and_adsorbed_ang": {"Mo–Cl": [[2.222, 2.387], [2.235, 2.387], [2.306, 2.387], [2.307, 2.388]]}, "largest_move_in_the_slab_but_for_H_ang": {"O": 0.74}, "shortest_distance_to_its_periodic_images_ang": 8.49}, "parts_of_the_energy_eV": {"straining_the_slab": 2.06, "straining_the_adsorbate": 1.35, "joining_the_two_in_those_shapes": -6.28}, "rVV10's_term_within_the_whole_eV": -0.51, "bader_charges_e": {"net_on_the_adsorbate's_atoms": -0.66, "at_its_closest_bonds_before_and_after": {"adsorbate Mo (which had bonds to 5 Cl)": [2.08, 2.24], "surface O (which had bonds to 5 Mg)": [-1.74, -1.28], "adsorbate Cl (which had bonds to 1 Mo)": [-0.46, -0.61], "surface Mg (which had bonds to 5 O)": [1.74, 1.75]}}, "dipole_of_the_free_adsorbate_debye": 0.6, "shift_of_the_vacuum_level_on_adsorption_eV": 1.35, "moments_muB": {"free_adsorbate": 1.0, "clean_slab": 0.0, "slab_with_the_adsorbate": 1.0, "of_which_on_the_adsorbate_by_hirshfeld": 1.04}, "vibrations": {"about": "Harmonic and unscaled. The slab is fixed but for atoms bonded to the adsorbate (unless 6.5 or more times as heavy as their partner), so some modes are partly the slab's. The zero-point change is with all of it fixed. The adsorbed list has only modes with over 12% of their kinetic energy on the adsorbate, so it may lack the Mo–O and Mg–Cl stretching against the surface, in which mostly the slab's lighter atom moves. Modes against the surface are rough, and those under 100 cm⁻¹ aren't listed.", "free_per_cm": [442, 415, 394, 383, 321, 184, 177, 175, 147, 123], "adsorbed_per_cm": [656, 404, 366, 347, 347, 334, 334, 324, 297, 288, 259, 259, 255, 212, 177, 177, 164, 150, 140, 140], "change_of_zero_point_energy_on_adsorption_eV": 0.03}, "structure": {"about": "In Å, from the slab's nearest atom, with z along the outward normal.", "cell_ang": [[11.866, 0.0, 0.0], [0.0, 11.866, 0.0], [0.0, 0.0, 25.0]], "adsorbate": ["Mo 0.00 0.00 1.86", "Cl 0.00 0.00 4.15", "Cl 1.68 1.69 1.90", "Cl -1.68 -1.70 1.90", "Cl -1.69 1.68 1.90", "Cl 1.70 -1.68 1.90"], "nearest_atoms_of_the_slab": ["O 0.00 0.00 0.00", "Mg -1.60 -1.60 -0.66", "Mg 1.60 -1.60 -0.66", "Mg 1.60 1.60 -0.66", "Mg -1.60 1.60 -0.66", "O -3.01 -3.01 -0.79", "O -3.01 3.01 -0.79", "O 3.01 -3.01 -0.79", "O 3.01 3.01 -0.79", "O 2.95 0.00 -0.77", "O 0.00 -2.95 -0.77", "O 0.00 2.95 -0.77", "O -2.95 0.00 -0.77", "Mg 4.47 -1.49 -0.78", "Mg -1.49 -4.47 -0.78", "Mg 1.49 4.47 -0.78", "Mg -4.47 1.49 -0.78", "Mg -1.49 4.47 -0.78", "Mg -4.47 -1.49 -0.78", "Mg 4.47 1.49 -0.78", "Mg 1.49 -4.47 -0.78", "Mg 0.00 0.00 -2.97"]}}, "orbital_levels_from_the_vacuum_eV": {"about": "A thin slab's edges differ from a thick crystal's, and may be those of either face. An empty level within 1.2 eV of the vacuum is left out.", "r²SCAN+rVV10": {"clean_slab_over_the_whole_zone": {"highest_filled": -5.45, "lowest_empty": -1.36}, "free_adsorbate": {"highest_filled": -6.44, "lowest_empty": -5.95}, "with_the_adsorbate_on_the_mesh": {"highest_filled": -6.5, "lowest_empty": -5.55, "shares_of_those_on_the_adsorbate": [0.91, 0.81]}}, "HSE06": {"clean_slab_over_the_whole_zone": {"highest_filled": -6.1, "lowest_empty": -1.22}, "free_adsorbate": {"highest_filled": -7.36, "lowest_empty": -5.7}, "with_the_adsorbate_on_the_mesh": {"highest_filled": -7.39, "lowest_empty": -5.25, "shares_of_those_on_the_adsorbate": [0.84, 0.82]}}}, "runs_below": "They are those on the slab with its adsorbate, and any that ran out of memory. The references' had like inputs, and are left out with their warnings. The first steps were stopped after six on purpose, which the DFT code can call a failure.", "run_times": ["relaxations with a learned potential, and not DFT (102 atoms): 10 s on one shared H100.", "search for poses with the learned potential PET-MAD-S 1.6.0 and D3 (102 atoms): 664 s on 16 vCPUs (Intel Xeon).", "r²SCAN+rVV10 first steps from several poses in the DFT code, 3 runs (102 atoms): 192 to 719 s each on 8 vCPUs (AMD EPYC).", "r²SCAN+rVV10 relaxation, 2 runs (102 atoms): 111 to 179 s each on 8 vCPUs (AMD EPYC, Intel Xeon).", "r²SCAN+rVV10 forces at displaced structures, for vibrations, in the DFT code (102 atoms): 2,583 s on 8 vCPUs (AMD EPYC).", "r²SCAN+rVV10 single point (102 atoms): 330 s on 8 vCPUs (Intel Xeon).", "rev-vdW-DF2 and RPBE single points (102 atoms): 465 s on 8 vCPUs (Intel Xeon).", "HSE06 single point (102 atoms): 2,785 s on 8 vCPUs (Intel Xeon).", "run in the DFT code that needed more memory: 529 s on 8 vCPUs (AMD EPYC).", "ωB97M-V single point (102 atoms): 2,278 s on 16 vCPUs (AMD EPYC)."]}